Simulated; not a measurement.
{"formula": "Ag2CdSnSe3S", "space_group": "Cm", "property": "surface energy and band edges", "of": {"face": "(0 1 0)", "termination": "Se, with Ag at 0.09 Å beneath it as cut"}, "method": {"name": "r²SCAN+rVV10 on a slab", "program": "dft"}, "notes": ["The cut parts a slightly buckled plane of atoms, and a face that ends in the whole plane can have very different values.", "The cut breaks 7.9 Ag–Se (2.63 to 2.65 Å) and 3.9 Cd–Se (2.66 Å) bonds per nm², for the two new faces together.", "The slab is bare and stoichiometric. A learned potential (PET-OMat) chose its cut and starting positions, from which r²SCAN+rVV10 relaxed it.", "The values leave out spin–orbit coupling.", "The remaining notes are on the crystal's structure and ground state.", "r²SCAN+rVV10 puts Cu's and Ag's filled d levels too high, so such a compound's gap is typically 0.6 to 1.1 eV too narrow, and can close."], "caution": "Some of these results are doubtful; see the notes after them.", "values": {"surface_energy_J_per_m2": null, "ionisation_energy_eV": null, "electron_affinity_eV": null}, "structure": {"cell": {"a": 8.29, "b": 8.4, "c": 7.368, "beta": 123.9}, "sites": [["Ag", "4b", 0, 0.2329, 0], ["Cd", "2a", 0.4971, 0, 0.4806], ["Sn", "2a", 1.0028, 0, 0.4867], ["Se", "2a", 0.6324, 0, 0.2278], ["Se", "4b", 0.1202, 0.2434, 0.7351], ["S", "2a", 0.1245, 0, 0.253]], "relaxed_in": "r²SCAN+rVV10", "starting_structure": "a calculated one from the Open Quantum Materials Database", "slab": {"atoms": 24, "thickness_A": 12.6, "surface_cell": {"a": 7.37, "b": 7.41, "gamma": 111.7}}}, "ground_state": {"method": "r²SCAN+rVV10", "program": "dft", "energy_above_hull_meV_per_atom": 18, "magnetic_order": "none"}, "notes_on_the_results": {"notes": ["More than 3.5 Å below the face, neighbouring atoms move 0.5 Å against each other as the slab relaxes, so it may no longer be a piece of this crystal. So its figures are unreliable, and none is given as a value."], "on_the_method": {"known_error": "None applies, since it gives no value."}}, "run_times": {"this_property": ["The learned potential PET-OMat, first guess at the structure, which DFT may not use (8 atoms): 7 s on 4 vCPUs (AMD EPYC).", "The learned potential PET-OMat, screening and relaxations of candidate slabs, 4 runs (at most 128 atoms): from 49 s (1 face) to 2.3 min (13 faces) on 16 vCPUs, summing to 5.5 min.", "r²SCAN+rVV10 single point, 18 runs: from 17 s (32 atoms, 6 k-points, cell with vacuum) to 8.5 min (96 atoms, 25 k-points, cell with vacuum) on 16 vCPUs (AMD EPYC), summing to 39 min.", "r²SCAN+rVV10 single point, 4 runs (8 atoms): from 33 s (144 k-points) to 72 s (165 k-points) on 4 vCPUs, summing to 3.0 min.", "r²SCAN+rVV10 relaxation in a fixed cell, 5 runs (cell with vacuum): from 38 s (32 atoms, 8 k-points, 6 steps) to 2.0 min (48 atoms, 8 k-points, 6 steps) on 16 vCPUs (AMD EPYC), summing to 6.0 min.", "r²SCAN+rVV10 single point with band energies, 2 runs (48 atoms, 15 k-points, bands at 22 k-points, cell with vacuum): 2.5 to 2.6 min each on 16 vCPUs (AMD EPYC).", "r²SCAN+rVV10 single point with band energies, 2 runs (8 atoms, bands at 1 k-point): 29 s (75 k-points) and 38 s (100 k-points) on 4 vCPUs (Intel Xeon).", "HSE06 single point with band energies, 2 runs (8 atoms, 75 k-points): 35 s (bands at 5 k-points) and 36 s (bands at 1 k-point) on 16 vCPUs.", "HSE06 single point, 3 runs: from 51 s (8 atoms, 75 k-points) to 26 min (32 atoms, 6 k-points, cell with vacuum) on 16 vCPUs (AMD EPYC), summing to 45 min.", "Together these used 28 vCPU-hours.", "These runs were for 6 cuts of its faces together."]}}